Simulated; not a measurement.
{"material": "amorphous Si₂N₂O", "defect": "As in place of O", "method": "These results are calculated by density functional theory, in the hybrid HSE06 unless a key names another functional. The film is modelled by 6 periodic cells, with no surface, which were chosen from 32 for a low energy, a wide gap and few dangling bonds. First the learned potential PET-MAD-S 1.6 quenched 1 from the melt at about 60 K/ps, with springs to keep hot anions from pairing; learned NEP potentials quenched 5 from the melt at about 4 K/ps and a chosen density, with springs against gas molecules, and the learned PET-MAD-S 1.6 annealed those. r²SCAN then aged each by keeping whichever of over 100 local disturbances lowered it, and r²SCAN+rVV10 relaxed it to zero stress. Plain r²SCAN then relaxed its atoms once more. Each site is a random O atom of a cell. The film only relaxes about the defect, and isn't melted or annealed with it, so an impurity that was there during growth may be bonded otherwise. Our plane-wave PAW DFT code relaxed each charge at fixed volume and spin, first in r²SCAN (500 eV) from distorted starts and from the neighbouring charges' structures, and then in HSE06 (450 eV) from the best of those, at the k-point (¼, ¼, ¼), with Γ too for the band edges. Spin–orbit coupling and zero-point motion are left out. Charged cells have Kumagai and Oba's correction, and vertical levels that of Gake et al., both in our own code, with the film's dielectric constants from perturbation theory in r²SCAN, at Γ in one to three of its cells.", "known_error": "In our tests, mostly on vacancies, H and main-group guests in oxides and nitrides, a site's thermodynamic level in HSE06 moved by 0.05 eV in VASP at the same structures (root mean square), by 0.2 in a cell four times as large, and by 0.2 with 60% more starts, which moved a mean of six sites by 0.1. Most hardly moved, and a few by 1 eV or more. Those starts moved HSE06's vertical levels by 0.4 eV, and formation energies in both HSE06 and r²SCAN by 0.2, apart from two sites in Si₃N₄. Where we compared them, HSE06's gaps of such cells lay from about 1.5 eV under measured ones (SiO₂ and AlN) to about 1 over (Nb₂O₅), so whether a level near an edge is in a real film's gap isn't settled.", "check_against_measurements": "We found no measured level of an identified defect in an amorphous nitride. In HSE06, eleven vertical levels in amorphous oxides were 0.9 eV from measured absorption, photoemission and detrapping energies (root mean square), which misses our bar of 0.6, though an absorption also has the attraction that these leave out. The error in a change was 1.2 eV, against 2.1 for predicting none. HSE06's thermodynamic levels in two silicate glasses failed against redox potentials in melts: under 80% of pairs were in order, and changes were worse than predicting none. A melt compensates each charge and these cells don't, and the errors follow the defect's charge, by about 1 eV for each unit.", "definitions": "A level is the Fermi level at which two relaxed charges are equal in energy, whatever barrier lies between them. A vertical level keeps the atoms of its first charge, and has no attraction between electron and hole. Each method's edges are its own highest filled and lowest empty levels of the same cell with nothing added. They can be tail states, and they and the film's own traps can lie on the miscoordinated atoms that a fast quench leaves. U is the level at which a charge gains an electron less that at which it loses one. It is given only at sites where every carrier is on or beside the defect, so its mean needn't be the difference of the mean levels. A carrier counts as spread if under about half of it lies in a sphere of 15 atoms' volume. So small a cell can't hold a shallow, hydrogen-like state. A state with no unpaired electron is spin-restricted. Each method has its own state of each charge, which is the lowest that it found, except that one with a spread carrier has to be 0.7 eV lower to count, and one with a carrier trapped elsewhere 0.5 eV. Charges that weren't tried can be lower, as the film itself can trap further carriers. A bond is any contact within 0.45 Å of the covalent radii's sum that no third atom bridges at over 80°. Formation energies have the Fermi level at the method's own valence edge, and exchange atoms with black As and O₂ molecules. They leave out what the glass itself gained, where undoing the defect shows a gain. An atom's spin or share is that in its Voronoi cell.", "charges_tried": ["+1", "0", "−1"], "site": "2 of 6", "place_angstrom": [6.55, 0.19, 8.98], "bonds_of_the_O_that_was_there_in_r2scan": "Si at 1.63, Si at 1.64 Å", "the_host_cells_atoms_by_number_of_bonds_in_r2scan": {"N": {"3": 44}, "O": {"2": 21, "3": 1}, "Si": {"4": 43, "5": 1}}, "structure_before_relaxing_made_from_the_r2scan_host": {"lattice_angstrom": [[11.263, -0.016, 0.034], [-0.017, 10.903, 0.056], [0.034, 0.056, 10.665]], "positions_angstrom": {"N1": [6.02, 0.72, 3.54], "N2": [8.65, 7.94, 7.77], "N3": [4.71, 7.51, 4.01], "N4": [7.74, 3.04, 8.18], "N5": [6.32, 3.41, 5.76], "N6": [2.37, 7.29, 5.45], "N7": [6.5, 10.7, 0.97], "N8": [9.62, 5.68, 1.91], "N9": [10.69, 3.6, 8.2], "N10": [6.73, 6.62, 5.93], "N11": [1.25, 10.53, 1.09], "N12": [2.36, 8.03, 0.31], "N13": [1.79, 3.39, 8.07], "N14": [4.74, 6.95, 9.86], "N15": [2.64, 7.97, 8.29], "N16": [6.69, 5.69, 8.48], "N17": [4.61, 8.49, 6.54], "N18": [7.08, 6.24, 0.83], "N19": [3.99, 10.61, 2.2], "N20": [11.16, 1.14, 9.6], "N21": [6.16, 3.87, 10.51], "N22": [10.05, 3.63, 3.53], "N23": [0.13, 8.1, 6.72], "N24": [7.45, 0.67, 6.04], "N25": [9.88, 1.01, 4.5], "N26": [3.45, 3.3, 0.99], "N27": [0.91, 2.76, 0.24], "N28": [10.05, 10.53, 7.37], "N29": [9.3, 9.41, 5.38], "N30": [0.41, 9.38, 9.29], "N31": [7.08, 8.58, 10.02], "N32": [9.05, 10.04, 9.87], "N33": [0.37, 3.45, 5.36], "N34": [3.88, 5.75, 7.33], "N35": [4.93, 4.99, 4.56], "N36": [2.87, 6.47, 2.73], "N37": [0.07, 6.18, 4.13], "N38": [4.34, 9.75, 10.13], "N39": [4.14, 2.52, 3.79], "N40": [4.3, 4.11, 8.98], "N41": [4.5, 10.82, 5.25], "N42": [9.05, 2.83, 6.14], "N43": [6.81, 9.15, 4.66], "N44": [0.33, 7.7, 1.61], "O45": [0.87, 5.58, 6.73], "O46": [2.13, 9.99, 6.81], "O47": [8.67, 4.71, 10.08], "O48": [5.34, 8.25, 1.4], "O49": [2.15, 9.01, 3.32], "O50": [10.62, 1.09, 1.84], "O51": [9.45, 7.24, 10.31], "O52": [1.65, 5.37, 0.57], "O53": [4.24, 11.06, 7.78], "O54": [9.15, 7.69, 3.39], "O55": [7.66, 3.94, 2.01], "O56": [3.64, 3.22, 6.32], "O57": [5.13, 4.85, 2.14], "O58": [8.9, 5.35, 7.1], "O59": [8.79, 10.11, 2.89], "O60": [8.21, 1.54, 2.19], "O61": [2.38, 0.68, 3.57], "O62": [4.5, 1.57, 9.88], "O63": [5.68, 2.27, 1.63], "O64": [7.86, 5.13, 4.17], "O65": [1.39, 3.97, 2.74], "Si66": [9.17, 3.78, 7.54], "Si67": [4.98, 9.83, 1.1], "Si68": [5.76, 7.96, 5.31], "Si69": [3.78, 10.08, 6.59], "Si70": [7.27, 4.25, 9.29], "Si71": [7.35, 10.28, 10.2], "Si72": [10.47, 6.95, 2.75], "Si73": [2.31, 10.43, 2.49], "Si74": [4.16, 0.69, 3.67], "Si75": [7.44, 2.35, 6.53], "Si76": [3.55, 8.22, 9.74], "Si77": [7.74, 6.49, 7.34], "Si78": [1.84, 6.79, 1.35], "Si79": [8.65, 8.37, 9.45], "Si80": [8.77, 5.95, 0.44], "Si81": [2.97, 7.76, 3.92], "Si82": [6.52, 4.7, 1.21], "Si83": [4.6, 3.12, 10.29], "Si84": [6.26, 10.78, 5.0], "Si85": [4.7, 3.4, 5.12], "Si86": [1.82, 3.86, 1.15], "Si87": [3.39, 7.29, 6.86], "Si88": [8.44, 8.99, 4.02], "Si89": [8.8, 4.58, 2.96], "Si90": [10.44, 10.63, 9.03], "Si91": [3.3, 4.08, 7.65], "Si92": [0.54, 2.77, 9.19], "Si93": [6.69, 1.04, 2.08], "Si94": [9.17, 0.13, 5.87], "Si95": [4.92, 0.19, 9.16], "Si96": [4.42, 5.98, 3.3], "Si97": [4.96, 5.7, 8.7], "Si98": [6.57, 5.06, 5.15], "Si99": [0.39, 1.11, 0.57], "Si100": [9.43, 0.71, 2.86], "Si101": [6.05, 7.44, 0.16], "Si102": [0.29, 4.42, 3.88], "Si103": [0.62, 4.0, 6.96], "Si104": [0.92, 8.96, 0.34], "Si105": [0.73, 6.83, 5.68], "Si106": [1.29, 8.92, 7.8], "Si107": [9.85, 8.82, 6.84], "Si108": [4.48, 3.11, 2.29], "Si109": [10.15, 2.64, 4.91], "As110": [6.55, 0.19, 8.98]}}, "gap_in_hse06_ev": 4.63, "gap_in_r2scan_ev": 3.67, "levels": [{"charges": "+1/0", "above_valence_edge_in_hse06_ev": 1.77, "below_conduction_edge_in_hse06_ev": 2.85, "above_valence_edge_in_r2scan_ev": 1.07}, {"charges": "0/−1", "above_valence_edge_in_hse06_ev": 2.43, "below_conduction_edge_in_hse06_ev": 2.19, "above_valence_edge_in_r2scan_ev": 1.8}], "vertical_levels": [{"from_charge": "+1", "to_charge": "0", "above_valence_edge_in_hse06_ev": 3.85, "below_conduction_edge_in_hse06_ev": 0.78}, {"from_charge": "0", "to_charge": "+1", "above_valence_edge_in_hse06_ev": 0.23, "below_conduction_edge_in_hse06_ev": 4.4}, {"from_charge": "0", "to_charge": "−1", "above_valence_edge_in_hse06_ev": 3.48, "below_conduction_edge_in_hse06_ev": 1.15}, {"from_charge": "−1", "to_charge": "0", "above_valence_edge_in_hse06_ev": 1.31, "below_conduction_edge_in_hse06_ev": 3.32}], "u_by_charge_in_hse06_ev": {"0": 0.66}, "states_in_hse06": [{"charge": "+1", "unpaired_electrons": 0, "carriers": "on or beside the defect", "lowest_of_the_charges_tried_at_fermi_levels": "below 1.77 eV", "formation_energy_in_r2scan_ev": 5.96, "correction_included_in_hse06_ev": 0.44, "bonds_of_the_added_As": "N at 2.14, Si at 2.38, Si at 2.38 Å", "new_bonds_between_anions": ["N24–As110 at 2.14 Å"], "other_minima": [{"uncorrected_energy_over_this_in_hse06_ev": 0.79, "unpaired_electrons": 2}], "unpaired_electrons_tried_in_either_method": [0, 2], "starts": {"HSE06": 2, "r²SCAN": 14}, "largest_force_ev_per_angstrom": 0.021, "relaxed_positions_of_atoms_that_moved_over_0.15_angstrom": {"N7": [6.53, 10.8, 0.84], "N24": [7.35, 0.66, 6.26], "N32": [9.22, 9.95, 10.0], "O46": [1.99, 9.86, 6.59], "O53": [3.69, 11.1, 7.78], "O62": [4.64, 1.59, 9.76], "Si69": [3.63, 10.08, 6.5], "Si71": [7.52, 10.29, 10.22], "Si95": [4.71, 0.19, 8.96], "As110": [6.73, -0.53, 7.92]}}, {"charge": "0", "unpaired_electrons": 1, "carriers": "on or beside the defect", "lowest_of_the_charges_tried_at_fermi_levels": "above 1.77 eV and below 2.43 eV", "formation_energy_in_r2scan_ev": 7.02, "bonds_of_the_added_As": "Si at 2.26, Si at 2.27, Si at 2.66 Å", "atoms_with_most_spin": [{"atom": "As110", "spin": 0.72}], "other_minima": [{"uncorrected_energy_over_this_in_hse06_ev": 0.28, "unpaired_electrons": 1}], "unpaired_electrons_tried_in_either_method": [1], "starts": {"HSE06": 2, "r²SCAN": 13}, "largest_force_ev_per_angstrom": 0.026, "relaxed_positions_of_atoms_that_moved_over_0.15_angstrom": {"N24": [7.53, 0.67, 5.87], "N32": [9.17, 9.96, 9.96], "O46": [2.04, 9.86, 6.62], "O53": [3.77, 11.02, 7.85], "O62": [4.22, 1.61, 9.95], "Si95": [4.59, 0.24, 9.16], "As110": [6.72, 0.64, 8.5]}}, {"charge": "−1", "unpaired_electrons": 0, "lowest_of_the_charges_tried_at_fermi_levels": "above 2.43 eV", "formation_energy_in_r2scan_ev": 8.82, "correction_included_in_hse06_ev": 0.07, "bonds_of_the_added_As": "Si at 2.24, Si at 2.27, Si at 2.54 Å", "unpaired_electrons_tried_in_either_method": [0], "starts": {"HSE06": 1, "r²SCAN": 10}, "largest_force_ev_per_angstrom": 0.017, "relaxed_positions_of_atoms_that_moved_over_0.15_angstrom": {"N1": [5.96, 0.62, 3.44], "N24": [7.6, 0.7, 5.64], "N25": [10.05, 1.0, 4.45], "O46": [2.04, 9.83, 6.57], "O53": [3.64, 11.06, 7.85], "O62": [4.31, 1.62, 9.9], "Si75": [7.41, 2.2, 6.66], "Si95": [4.64, 0.27, 9.06], "As110": [6.66, 0.23, 8.08]}}]}